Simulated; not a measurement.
{"formula": "Ca2Ir4AlGe3", "space_group": "P-4m2", "property": "plasma frequency and Fermi velocity", "method": {"name": "r²SCAN", "program": "The DFT code and BoltzTraP2 26.3.1", "known_error": "In our tests on 28 metals, its plasma frequencies missed the measured ones by 13% in the median and were mostly too high, most of all in the magnets Fe and FeSn, at 1.7 and 2.6 times the measured."}, "notes": ["BoltzTraP2 interpolated the bands from 288 irreducible k-points. The sums over the Fermi surface are at 300 K, without spin–orbit coupling. The plasma frequency is Drude's, unscreened. All electrons are taken to have one mean free path λ, which isn't calculated. Correlations that make electrons heavier are left out."], "values": {"plasma_frequency_eV": 3.97, "rms_fermi_velocity_1e5_m_per_s": 5.3, "resistivity_times_mean_free_path_1e-16_ohm_m2": 17.2, "lowest_plasma_frequency_eV": 2.93, "highest_plasma_frequency_eV": 4.4, "resistivity_times_mean_free_path_along_best_axis_1e-16_ohm_m2": 14.1, "resistivity_times_mean_free_path_along_worst_axis_1e-16_ohm_m2": 30.5}, "structure": {"cell": {"a": 4.144, "c": 10.407}, "sites": [["Ca", "2g", 0, 0.5, 0.2454], ["Ir", "1a", 0, 0, 0], ["Ir", "1b", 0.5, 0.5, 0], ["Ir", "2g", 0, 0.5, 0.6337], ["Al", "1c", 0.5, 0.5, 0.5], ["Ge", "1d", 0, 0, 0.5], ["Ge", "2g", 0, 0.5, 0.8716]], "relaxed_in": "r²SCAN", "starting_structure": "a calculated one from the Alexandria database"}, "ground_state": {"method": "r²SCAN", "program": "dft", "energy_above_hull_meV_per_atom": 37, "magnetic_order": "none"}, "notes_on_the_results": {"notes": ["The plasma frequency is 4.40 eV in the ab plane and 2.93 along c, with a root mean square of 3.97. On their own k-mesh, these sums have 0.38 states per eV and atom at the Fermi level.", "The resistivity times λ is 14.1 × 10⁻¹⁶ Ω m² in the ab plane and 30.5 along c, with a harmonic mean of 17.2."]}, "run_times": {"this_property": ["r²SCAN single point with band energies (10 atoms, 256 k-points, bands at 50 k-points): 43 s on 4 vCPUs (Intel Xeon).", "r²SCAN single point with band energies, 4 runs (10 atoms, 256 k-points): from 24 s (bands at 126 k-points) to 69 s (bands at 320 k-points) on 16 vCPUs (Intel Xeon), summing to 2.8 min.", "BoltzTraP2, band interpolation and Boltzmann transport, 3 runs (10 atoms, 9 bands): from 4 s (288 irreducible k-points) to 5 s (126 irreducible k-points) on 4 vCPUs (AMD EPYC), summing to 14 s.", "Together these used 49 vCPU-minutes."]}}